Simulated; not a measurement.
{"material": "amorphous Ge₄₀Te₆₀", "family": "selector and phase-change alloys", "design": {"base": "Ge", "second": "Te", "second_percent": 60, "third": null, "third_percent": 0, "fourth": null, "fourth_percent": 0}, "nominal_atomic_percent": {"Ge": 40.0, "Te": 60.0}, "method": "One cell of this glass, which learned potentials quenched from the melt and DFT then relaxed. One cell's values scatter about the glass's. The melts were cooled under a load, which was chosen to bring six trial glasses near their measured densities. So fast a quench leaves more disorder than a real glass has, and the composition may really crystallise or unmix. VASP then calculated the cells in r²SCAN+rVV10 at one k-point, without spin. A cell counts as relaxed if no force is over 0.15 eV/Å. A learned potential proposes how the ions follow a strain or a field, and directions in which it slides are pinned. That can leave one cell's modulus a fifth too high. The moduli are Voigt's averages, an upper bound. Neighbours are counted within 0.4 Å of the sum of their covalent radii but not across four-membered rings, and their means are over the atoms. The mean bond length averages each kind of bond's median. The formation energy is from the elements' crystals and molecules, whose runs had their own cutoff and k-meshes, with no correction. The electrons' responses are plain r²SCAN's. The spectrum is of independent electrons on a finer mesh, with the empty bands raised by HSE06's shift. Tauc's line is fitted where α is 100,000 to 400,000 per cm. The index is at 1550 nm, from that spectrum alone. The index leaves out the defects' absorption, below the Tauc gap or under 0.25 eV in r²SCAN. A nearly gapless cell's index can be a fifth from the others'.", "check_against_measurements": {"summary": "Against measurements on chalcogenide films and glasses, this method's mean error, and its root-mean-square error in a change, were: density 3% low and 4% (32 cases, and 1 with no value); Young's modulus 14% low and 20% (32 cases); index 7% high and 11% (18 cases); dielectric constant κ 4% high and 24% (8 cases, and 2 with no value); Tauc gap 22% low and 29% (27 cases). Over amorphous materials of all sorts, they were 1% high and 2% for 50 bond lengths, and 1% high and 13% for 53 coordination numbers. Between like materials the Tauc gap did no better than predicting no change. There were too few cases to judge dielectric constant κ. No formation energy or thermal conductivity was compared.", "properties": {"density": {"bar": "met", "least_change_taken_as_resolved": "10%"}, "Young's modulus": {"bar": "missed, with an error in a change of 20%, against a bar of 13% and 44% for predicting no change", "least_change_taken_as_resolved": "22%"}, "refractive index": {"bar": "missed, with an error in a change of 11%, against a bar of 3.5% and 22% for predicting no change", "least_change_taken_as_resolved": "13%"}, "mean bond length": {"bar": "missed, with an error in a change of 2.7% among films, against a bar of 2% and 22% for predicting no change", "least_change_taken_as_resolved": "4%"}, "mean coordination number": {"bar": "missed, with an error in a change of 13% (15% among films), against a bar of 10% and 69% for predicting no change", "least_change_taken_as_resolved": "17%"}}, "failed": {"Tauc gap, between like materials": "an error in a change of 29%, against a bar of 9% and 24% for predicting no change"}}, "atoms_in_the_cell": {"Ge": 40, "Te": 60}, "density_g_per_cm3": 5.632, "youngs_modulus_gpa": 27.791, "mean_coordination": 2.82, "mean_bond_length_angstrom": 2.748, "formation_energy_ev_per_atom": 0.066, "refractive_index": 4.896, "bulk_modulus_gpa": 21.732, "shear_modulus_gpa": 10.798, "hse06_gap_between_levels_at_gamma_ev": 0.269, "failures": ["It gave no response to a field. Its gap in r²SCAN is under 0.25 eV, which is too narrow for a finite field."], "structure_from_the_learned_potential": {"cubic_cell_side_angstrom": 14.55, "positions_angstrom": {"Ge": [[10.763, 11.983, 0.849], [12.643, 7.302, 1.941], [8.374, 6.431, 9.783], [14.203, 6.659, 8.742], [2.044, 8.873, 11.489], [5.967, 6.464, 10.633], [13.092, 2.34, 5.662], [11.889, 9.248, 9.866], [4.42, 5.047, 6.975], [4.796, 4.987, 0.756], [8.869, 8.174, 3.784], [10.212, 0.193, 11.798], [12.632, 10.878, 3.684], [12.675, 9.131, 12.547], [3.677, 11.152, 5.306], [6.543, 2.142, 10.633], [6.144, 10.713, 11.097], [5.297, 8.368, 2.235], [2.382, 0.155, 5.285], [2.152, 3.546, 3.636], [5.07, 1.565, 2.538], [8.281, 9.586, 7.767], [13.67, 3.332, 11.216], [10.922, 1.174, 14.044], [1.47, 7.244, 4.474], [4.506, 13.554, 12.547], [11.712, 4.853, 11.882], [9.251, 2.891, 5.001], [8.06, 8.657, 13.502], [2.936, 4.268, 10.459], [13.656, 13.916, 12.607], [10.749, 14.408, 3.74], [3.555, 12.221, 1.783], [8.31, 3.854, 13.357], [5.331, 7.997, 6.146], [1.165, 12.562, 12.071], [10.263, 0.796, 8.266], [1.937, 13.839, 8.838], [0.707, 5.393, 14.144], [7.862, 13.925, 12.547]], "Te": [[10.019, 10.622, 3.622], [6.075, 9.912, 4.187], [9.369, 14.339, 1.111], [11.683, 6.473, 9.423], [9.819, 11.597, 7.035], [4.054, 2.68, 8.425], [5.435, 4.319, 12.052], [7.418, 4.565, 4.21], [11.83, 9.014, 6.698], [13.785, 6.576, 12.332], [8.084, 0.565, 4.709], [10.007, 3.457, 7.378], [13.602, 11.048, 6.107], [6.783, 11.733, 13.61], [5.766, 10.014, 7.94], [1.77, 4.94, 6.066], [12.007, 14.458, 6.358], [11.648, 12.197, 12.766], [14.085, 5.067, 1.888], [14.472, 12.276, 9.471], [2.449, 13.643, 14.482], [5.551, 8.335, 12.441], [0.342, 4.085, 8.971], [6.1, 1.099, 13.536], [2.532, 0.512, 11.091], [2.946, 6.62, 13.978], [5.648, 13.522, 2.668], [10.87, 6.357, 3.531], [3.756, 6.666, 9.175], [13.433, 0.905, 0.17], [8.671, 7.368, 6.507], [3.888, 13.097, 7.239], [6.604, 13.713, 10.173], [6.816, 3.376, 8.123], [0.316, 1.513, 3.672], [0.453, 10.147, 13.362], [3.418, 11.168, 10.82], [11.333, 2.552, 3.446], [11.227, 8.634, 0.178], [3.294, 2.627, 0.94], [1.178, 3.124, 12.872], [10.581, 12.257, 9.615], [10.846, 3.752, 14.501], [14.334, 9.121, 2.681], [0.961, 1.186, 7.353], [9.106, 6.305, 12.415], [4.267, 2.239, 4.938], [8.918, 9.101, 10.242], [0.321, 9.246, 9.341], [12.96, 0.887, 10.517], [4.209, 6.231, 3.255], [7.773, 14.43, 7.419], [13.655, 6.771, 6.14], [3.691, 9.784, 0.748], [7.211, 3.011, 1.906], [9.198, 2.681, 11.05], [7.446, 7.287, 1.202], [2.665, 8.919, 6.317], [1.754, 12.052, 3.697], [12.99, 12.979, 2.154]]}}, "structure_relaxed_by_dft": {"cubic_cell_side_angstrom": 14.603, "positions_angstrom": {"Ge": [[10.759, 11.946, 0.851], [12.661, 7.332, 1.979], [8.646, 6.732, 9.85], [14.43, 6.495, 8.932], [1.932, 9.027, 11.731], [5.899, 6.372, 10.462], [13.308, 2.578, 5.337], [12.004, 9.441, 9.83], [4.225, 5.278, 7.181], [4.867, 5.115, 0.787], [8.832, 8.1, 3.687], [10.114, 0.186, 11.829], [12.63, 10.854, 3.734], [12.711, 9.318, 12.573], [3.543, 10.884, 5.319], [6.296, 1.906, 11.017], [6.102, 10.583, 11.194], [5.184, 8.471, 2.325], [2.728, 0.008, 5.12], [2.341, 3.486, 3.713], [5.121, 1.613, 2.408], [8.009, 9.841, 8.08], [13.534, 3.288, 11.191], [10.817, 1.156, 14.105], [1.307, 7.174, 4.585], [4.481, 13.57, 12.617], [11.685, 5.033, 11.955], [9.487, 2.916, 4.772], [8.057, 8.866, 13.558], [2.968, 3.802, 10.42], [13.642, 13.982, 12.714], [10.955, 14.26, 3.851], [3.435, 12.221, 1.724], [8.3, 3.952, 13.302], [5.661, 7.828, 6.175], [1.153, 12.713, 12.222], [10.76, 1.175, 8.198], [2.515, 13.573, 8.929], [0.698, 5.437, 14.168], [7.895, 13.651, 12.597]], "Te": [[10.039, 10.527, 3.611], [5.917, 10.13, 4.304], [9.347, 14.335, 1.163], [11.711, 6.672, 9.5], [9.024, 12.109, 7.127], [4.549, 2.757, 8.308], [5.173, 4.201, 12.063], [7.603, 4.579, 3.989], [12.031, 8.976, 6.771], [13.845, 6.69, 12.36], [8.161, 0.602, 4.788], [10.549, 3.727, 6.973], [13.35, 11.327, 6.203], [6.728, 11.505, 13.778], [5.456, 9.404, 8.396], [1.766, 4.676, 6.193], [12.525, 0.168, 6.346], [11.65, 12.287, 12.773], [14.114, 5.088, 1.88], [0.025, 12.415, 9.397], [2.33, 13.822, 14.597], [5.622, 8.137, 12.491], [14.362, 3.803, 8.77], [6.309, 0.958, 13.599], [2.684, 0.562, 11.204], [2.987, 6.655, 13.99], [5.582, 13.594, 2.481], [10.752, 6.275, 3.382], [3.283, 6.473, 9.478], [13.334, 0.932, 0.168], [8.508, 7.694, 6.659], [4.449, 12.764, 6.887], [6.503, 13.373, 10.335], [7.295, 3.543, 7.787], [0.598, 1.402, 3.623], [0.396, 10.356, 13.559], [3.435, 11.269, 11.116], [11.512, 2.311, 3.211], [11.332, 8.85, 0.227], [3.241, 2.836, 0.957], [1.03, 3.149, 12.868], [10.407, 12.78, 9.424], [10.737, 3.758, 14.504], [14.426, 9.086, 2.85], [1.572, 0.902, 7.378], [9.272, 6.404, 12.539], [4.529, 2.262, 4.857], [9.06, 9.4, 10.455], [0.335, 9.617, 9.517], [12.837, 0.79, 10.597], [4.229, 6.242, 3.299], [7.891, 0.77, 7.555], [13.677, 6.709, 6.248], [3.494, 9.745, 0.728], [7.291, 3.018, 1.724], [9.033, 2.614, 11.013], [7.349, 7.48, 1.188], [2.527, 8.793, 6.456], [1.729, 11.965, 3.755], [13.025, 12.94, 2.177]]}}, "run_times": ["melt and quench on a learned NEP in LAMMPS, and an anneal on PET-MAD-S 1.6, 6 runs (100 atoms): 1,169 to 1,546 s each on 4 vCPUs (AMD EPYC).", "r²SCAN+rVV10 relaxation in VASP, 6 runs (100 atoms): 440 to 2,478 s each on 16 vCPUs (AMD EPYC, Intel Xeon).", "r²SCAN response to a field in VASP, with no result, 3 runs: 59 to 77 s each on 16 vCPUs (Intel Xeon).", "r²SCAN+rVV10 elastic constants in VASP, 6 runs (100 atoms): 859 to 1,202 s each on 16 vCPUs (Intel Xeon).", "HSE06 levels in VASP, 4 runs (100 atoms): 180 to 220 s each on 16 vCPUs (AMD EPYC, Intel Xeon).", "r²SCAN optical spectrum in VASP, 4 runs (100 atoms): 360 to 454 s each on 16 vCPUs (Intel Xeon).", "r²SCAN response to a field in VASP (100 atoms): 2,493 s on 16 vCPUs (Intel Xeon).", "r²SCAN+rVV10 force constants in VASP (100 atoms): 424 s on 16 vCPUs (Intel Xeon)."]}